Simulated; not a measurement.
{"formula": "CoNiSi4", "space_group": "R-3m", "property": "surface energy and work function", "of": {"face": "(0 1 -1 2)", "termination": "2 Si, with CoNi at 0.77 Å beneath it as cut"}, "method": {"name": "r²SCAN on a slab", "program": "dft", "known_error": "In our r²SCAN tests, work functions were 0.2 eV too low on average and up to 0.7 (37 faces of 16 crystals), and five elements' mean surface energies within 21% of measurement; compounds' are untested."}, "notes": ["The slab has no spin, so any moment that Co or Ni would take up at the face is left out.", "The surface stress is rough: in our test on one face of a metal, it went from 0.8 to 1.9 N/m with the mesh and the thickness.", "The cut breaks 16.2 Si–Si (2.62 to 2.67 Å), 8.1 Co–Si (2.30 Å) and 8.1 Ni–Si (2.32 Å) bonds per nm², for the two new faces together.", "The slab is bare and stoichiometric. A learned potential (PET-OMat) chose its cut and starting positions, from which r²SCAN relaxed it. A reconstruction may have been missed, and no other thickness was tried."], "structure": {"cell": {"a": 3.772, "c": 18.473}, "sites": [["Co", "3a", 0, 0, 0], ["Ni", "3b", 0, 0, 0.5], ["Si", "6c", 0, 0, 0.1232], ["Si", "6c", 0, 0, 0.373]], "relaxed_in": "r²SCAN", "starting_structure": "a calculated one from the Materials Project", "slab": {"atoms": 30, "thickness_A": 15.4, "surface_cell": {"a": 3.77, "b": 6.53, "gamma": 90.0}}}, "values": {"surface_energy_J_per_m2": 1.46, "work_function_eV": 4.99, "tensile_surface_stress_averaged_over_directions_N_per_m": 0.5, "outer_atoms_move_out_from_slab_middle_A": {"Si": -0.12}}, "ground_state": {"method": "r²SCAN", "program": "dft", "energy_above_hull_meV_per_atom": 0, "magnetic_order": "none"}, "run_times": {"this_property": ["The learned potential PET-OMat, first guess at the structure, which DFT may not use (6 atoms): 11 s on 4 vCPUs (AMD EPYC).", "The learned potential PET-OMat, screening and relaxations of candidate slabs, 3 runs (at most 112 atoms): from 25 s (1 face) to 2.6 min (13 faces) on 16 vCPUs, summing to 3.8 min.", "r²SCAN relaxation in a fixed cell, 4 runs (cell with vacuum): from 12 s (18 atoms, 100 k-points, 5 steps) to 68 s (60 atoms, 30 k-points, 5 steps) on 16 vCPUs (AMD EPYC), summing to 2.9 min.", "r²SCAN single point, 4 runs: from 18 s (6 atoms, 2,475 k-points) to 2.5 min (30 atoms, 135 k-points, cell with vacuum) on 4 vCPUs, summing to 4.5 min.", "r²SCAN single point, 4 runs: from 13 s (18 atoms, 225 k-points, cell with vacuum) to 1.8 min (60 atoms, 72 k-points, cell with vacuum) on 16 vCPUs (AMD EPYC), summing to 3.9 min.", "Together these used 3.1 vCPU-hours.", "These runs were for 4 cuts of its faces together."]}}